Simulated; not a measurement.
{"formula": "Ba4IrI2Br", "space_group": "P2/m", "property": "band gap", "method": {"name": "HSE06, without phonons or spin–orbit coupling", "program": "dft", "known_error": "In our tests HSE06 closed several narrow gaps, of up to 0.3 eV, and an optical one of 0.75 eV. A zero can also be false where the real crystal has a lower symmetry."}, "notes": ["The calculation keeps the crystal's symmetry, so it could miss a gap that needs orbitals or charges to order, or atoms to pair."], "values": {"band_gap_eV": 0.0, "band_gap_with_spin_orbit_eV": null}, "structure": {"cell": {"a": 8.31, "b": 4.542, "c": 8.669, "beta": 105.24}, "sites": [["Ba", "2m", 0.2224, 0, 0.7919], ["Ba", "2n", 0.2143, 0.5, 0.2032], ["Ir", "1a", 0, 0, 0], ["I", "1f", 0, 0.5, 0.5], ["I", "1g", 0.5, 0, 0.5], ["Br", "1e", 0.5, 0.5, 0]], "relaxed_in": "r²SCAN+rVV10", "starting_structure": "a calculated one from the Alexandria database"}, "ground_state": {"method": "r²SCAN+rVV10", "program": "dft", "energy_above_hull_meV_per_atom": 18, "band_gap_eV": 0.0, "band_gap_with_spin_orbit_eV": 0.0, "magnetic_order": "none"}, "notes_on_the_results": {"notes": ["HSE06 with spin–orbit coupling wasn't run, since so plain a metal would have no gap with it either."]}, "run_times": {"this_property": ["HSE06 single point with band energies (8 atoms, 50 k-points, bands at 13 k-points): 45 s on 16 vCPUs (Intel Xeon).", "HSE06 single point (8 atoms, 50 k-points): 20 s on 16 vCPUs (Intel Xeon).", "Together these used 17 vCPU-minutes."]}}